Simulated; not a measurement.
{"formula": "Zr2Cu3", "space_group": "P4/nmm", "property": "magnetic moments under pressure", "method": {"name": "r²SCAN, from cells of slightly less and more volume with the shape and atoms relaxed, at 0 K", "program": "dft", "known_error": "In our tests of r²SCAN on three strongly magnetic metals, the net moment's fall with pressure was within 12% of the measured one in two of them, but three times too small in YFe₂, and in 29 crystals whose d ln m/d ln V was 1 or more, another meta-GGA found no magnetic order in half, and typically differed by a factor of two in the rest."}, "caution": "The crystal's structure or ground state is in some doubt; see the notes after the results.", "values": {"log_moment_slope_with_log_volume": 0.35, "hydrostatic_bulk_modulus_GPa": 129}, "structure": {"origin_choice": 2, "cell": {"a": 3.298, "c": 14.816}, "sites": [["Zr", "2c", 0.25, 0.25, 0.0687], ["Zr", "2c", 0.25, 0.25, 0.6431], ["Cu", "2c", 0.25, 0.25, 0.2555], ["Cu", "2c", 0.25, 0.25, 0.4599], ["Cu", "2c", 0.25, 0.25, 0.8261]], "relaxed_in": "r²SCAN", "starting_structure": "a guess, made by putting other elements into another crystal's structure, and relaxing or resizing it with learned potentials"}, "ground_state": {"method": "r²SCAN", "program": "dft", "energy_above_hull_meV_per_atom": 59, "magnetic_order": "antiferromagnetic", "kind_of_order_is_decided_in_this_method": false}, "notes_on_the_results": {"notes": ["With 2% less and more volume (steps of 0.02 in ln V), and the shape and atoms relaxed, in the same magnetic order, the pressure changes by +2.69 and −2.48 GPa, which is a bulk modulus of 129 GPa. Each 1% of volume changes a by 0.38% and c by 0.24%.", "The integral of the spin density's size, which is 0.09 μB per atom, changes by −0.68% when squeezed and by +0.70% when stretched, so d ln m/d ln V is 0.35.", "The remaining notes are on the crystal's structure and ground state.", "Learned potentials relaxed some other structures of this formula and put them higher, and DFT didn't calculate them, so one may still be lower.", "The magnetic order is undecided, since the lowest states are too close to rank with confidence. DFT often gives a metal weak moments that the real one lacks, so this one's may not be real."]}, "run_times": {"this_property": ["r²SCAN relaxation in a fixed cell, 5 runs (10 atoms, 576 k-points, spin-polarised): from 17 s (2 steps) to 74 s (4 steps) on 16 vCPUs, summing to 3.2 min."]}}